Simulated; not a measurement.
{"series": "Binding of C₆H₄O₂²⁻, to give M(III) with 2 × catecholate, at a net charge of −1", "what_changes": "the element M", "about": "These values are gathered from the members' own records, and the series may have further members that aren't given here. A pair of members is compared in the methods that have both. The methods disagree on it if two put it in opposite orders, each by more than any stated margin, and it's otherwise too close to tell if one is within that margin. Signs are counted likewise. A percentage is null where the mean size is within the margin. Agreement between methods doesn't show that they're right.", "quantities": [{"quantity": "log₁₀ K of binding, with 12 outer waters", "methods_and_checks": ["Single points in def2-TZVPD and SMD water, with any CCSD(T) in a local approximation (DLPNO) and near its basis limit, on B3LYP-D4's structures and vibrations of the lowest forms that a learned potential proposed, at 25 °C. Any CCSD(T) has ωB97M-V's outer waters. All methods share their arrangements, which scatter by about 6 kJ/mol a solute, so small differences between members may be chance. Against 553 binding constants that were measured, or follow from measured constants, ωB97M-V's values with 12 outer waters were 2.5 powers of ten off on average (50% of their mean size), with a mean error of +1.8. The other methods' average misses were: PBE0-D3(BJ) 3.3, r²SCAN-D4 2.9, CCSD(T) 2.5 (on 131). Between like-charged cases that differ only in the ion or the ligand, the 2741 changes were off by 67% of their measured mean size, and 92% of the 1754 of a power of ten or more had the right sign. Within one oxidation state, the 2708 changes were off by 67% of their measured mean size, and 92% of the 1736 of a power of ten or more had the right sign. The check of ωB97M-V, whose marks were 2 powers of ten, 50% and 85%, was missed."], "members": [{"member": "Al", "note": "[Al(C₆H₄O₂)(H₂O)₄]⁺ + C₆H₄O₂²⁻ ⇌ [Al(C₆H₄O₂)₂(H₂O)₂]⁻ + 2 H₂O.", "ωB97M-V": 16.3, "PBE0-D3(BJ)": 15.2, "r²SCAN-D4": 13.7}, {"member": "Sc", "note": "[Sc(C₆H₄O₂)(H₂O)₄]⁺ + C₆H₄O₂²⁻ ⇌ [Sc(C₆H₄O₂)₂(H₂O)₂]⁻ + 2 H₂O.", "ωB97M-V": 15.7, "PBE0-D3(BJ)": 14.8, "r²SCAN-D4": 13.8}, {"member": "Cr", "note": "[Cr(C₆H₄O₂)(H₂O)₄]⁺ + C₆H₄O₂²⁻ ⇌ [Cr(C₆H₄O₂)₂(H₂O)₂]⁻ + 2 H₂O.", "ωB97M-V": 18.7, "PBE0-D3(BJ)": 17.7, "r²SCAN-D4": 16.4}, {"member": "Fe", "note": "[Fe(C₆H₄O₂)(H₂O)₄]⁺ + C₆H₄O₂²⁻ ⇌ [Fe(C₆H₄O₂)₂(H₂O)₂]⁻ + 2 H₂O. For a cluster of [Fe(C₆H₄O₂)(H₂O)₄]⁺: Its C₆H₄O₂ has a spin population of 0.8 in ωB97M-V, and so is largely a radical. The centre's oxidation state is only formal. Its record lists a doubt.", "ωB97M-V": 20.3, "PBE0-D3(BJ)": 18.0, "r²SCAN-D4": 17.2}, {"member": "Ga", "note": "[Ga(C₆H₄O₂)(H₂O)₄]⁺ + C₆H₄O₂²⁻ ⇌ [Ga(C₆H₄O₂)₂(H₂O)]⁻ + 3 H₂O.", "ωB97M-V": 18.0, "PBE0-D3(BJ)": 19.1, "r²SCAN-D4": 15.0}, {"member": "Y", "note": "[Y(C₆H₄O₂)(H₂O)₆]⁺ + C₆H₄O₂²⁻ ⇌ [Y(C₆H₄O₂)₂(H₂O)₄]⁻ + 2 H₂O.", "ωB97M-V": 7.9, "PBE0-D3(BJ)": 7.7, "r²SCAN-D4": 6.7}, {"member": "Ru", "note": "[Ru(C₆H₄O₂)(H₂O)₄]⁺ + C₆H₄O₂²⁻ ⇌ [Ru(C₆H₄O₂)₂(H₂O)₂]⁻ + 2 H₂O.", "ωB97M-V": 20.6, "PBE0-D3(BJ)": 19.7, "r²SCAN-D4": 18.4}, {"member": "In", "note": "[In(C₆H₄O₂)(H₂O)₄]⁺ + C₆H₄O₂²⁻ ⇌ [In(C₆H₄O₂)₂(H₂O)₂]⁻ + 2 H₂O.", "ωB97M-V": 15.0, "PBE0-D3(BJ)": 14.2, "r²SCAN-D4": 12.9}, {"member": "La", "note": "[La(C₆H₄O₂)(H₂O)₆]⁺ + C₆H₄O₂²⁻ ⇌ [La(C₆H₄O₂)₂(H₂O)₅]⁻ + H₂O.", "ωB97M-V": 7.4, "PBE0-D3(BJ)": 6.5, "r²SCAN-D4": 6.4}, {"member": "Ce", "note": "[Ce(C₆H₄O₂)(H₂O)₆]⁺ + C₆H₄O₂²⁻ ⇌ [Ce(C₆H₄O₂)₂(H₂O)₄]⁻ + 2 H₂O.", "ωB97M-V": 7.9, "PBE0-D3(BJ)": 7.8, "r²SCAN-D4": 6.2}, {"member": "Bi", "note": "[Bi(C₆H₄O₂)(H₂O)₃]⁺ + C₆H₄O₂²⁻ ⇌ [Bi(C₆H₄O₂)₂(H₂O)]⁻ + 2 H₂O.", "ωB97M-V": 15.8, "PBE0-D3(BJ)": 14.6, "r²SCAN-D4": 13.1}], "agreement": {"margin": 0.5, "all methods": {"on_each_member's_sign": {"agree": 11, "disagree": 0}, "on_each_pair's_order": {"agree": 44, "disagree": 2, "too_close_to_tell": 9}}, "PBE0-D3(BJ) against ωB97M-V": {"on_each_member's_sign": {"agree": 11, "disagree": 0}, "on_each_pair's_order": {"agree": 44, "disagree": 2, "too_close_to_tell": 9}, "mean_difference": -0.755, "mean_absolute_difference_as_percent_of_the_mean_size": 6.4, "mean_absolute_difference_in_changes_between_members_as_percent_of_their_mean_size": 15.8}, "r²SCAN-D4 against ωB97M-V": {"on_each_member's_sign": {"agree": 11, "disagree": 0}, "on_each_pair's_order": {"agree": 47, "disagree": 0, "too_close_to_tell": 8}, "mean_difference": -2.16, "mean_absolute_difference_as_percent_of_the_mean_size": 14.5, "mean_absolute_difference_in_changes_between_members_as_percent_of_their_mean_size": 14.4}}}, {"quantity": "log₁₀ K of binding, with no outer waters", "methods_and_checks": ["Single points in def2-TZVPD and SMD water, with any CCSD(T) in a local approximation (DLPNO) and near its basis limit, on B3LYP-D4's structures and vibrations of the lowest forms that a learned potential proposed, at 25 °C. Each species' form was chosen by ωB97M-V, allowing for outer waters, and so needn't be its lowest without them, or in another method. Against 553 binding constants that were measured, or follow from measured constants, ωB97M-V's values with no outer waters were 9.3 powers of ten off on average (185% of their mean size), with a mean error of +9.3. The other methods' average misses were: PBE0-D3(BJ) 10.0, r²SCAN-D4 10.1, LC-ωPBE-D3(BJ) 10.4, CCSD(T) 9.1 (on 188). Between like-charged cases that differ only in the ion or the ligand, the 2741 changes were off by 121% of their measured mean size, and 93% of the 1754 of a power of ten or more had the right sign. Within one oxidation state, the 2708 changes were off by 120% of their measured mean size, and 93% of the 1736 of a power of ten or more had the right sign. The check of ωB97M-V, whose marks were 2 powers of ten, 50% and 85%, was missed."], "members": [{"member": "Al", "note": "[Al(C₆H₄O₂)(H₂O)₄]⁺ + C₆H₄O₂²⁻ ⇌ [Al(C₆H₄O₂)₂(H₂O)₂]⁻ + 2 H₂O.", "ωB97M-V": 33.4, "PBE0-D3(BJ)": 32.7, "r²SCAN-D4": 32.0, "LC-ωPBE-D3(BJ)": 34.0}, {"member": "Sc", "note": "[Sc(C₆H₄O₂)(H₂O)₄]⁺ + C₆H₄O₂²⁻ ⇌ [Sc(C₆H₄O₂)₂(H₂O)₂]⁻ + 2 H₂O.", "ωB97M-V": 27.3, "PBE0-D3(BJ)": 26.9, "r²SCAN-D4": 26.9, "LC-ωPBE-D3(BJ)": 27.6}, {"member": "Cr", "note": "[Cr(C₆H₄O₂)(H₂O)₄]⁺ + C₆H₄O₂²⁻ ⇌ [Cr(C₆H₄O₂)₂(H₂O)₂]⁻ + 2 H₂O.", "ωB97M-V": 31.4, "PBE0-D3(BJ)": 31.0, "r²SCAN-D4": 31.1, "LC-ωPBE-D3(BJ)": 32.0}, {"member": "Fe", "note": "[Fe(C₆H₄O₂)(H₂O)₄]⁺ + C₆H₄O₂²⁻ ⇌ [Fe(C₆H₄O₂)₂(H₂O)₂]⁻ + 2 H₂O. For [Fe(C₆H₄O₂)(H₂O)₄]⁺: Its C₆H₄O₂ has a spin population of 1.0 in ωB97M-V, and so is largely a radical. The centre's oxidation state is only formal. Its record lists a doubt.", "ωB97M-V": 27.6, "PBE0-D3(BJ)": 28.8, "r²SCAN-D4": 31.6, "LC-ωPBE-D3(BJ)": 26.8}, {"member": "Ga", "note": "[Ga(C₆H₄O₂)(H₂O)₄]⁺ + C₆H₄O₂²⁻ ⇌ [Ga(C₆H₄O₂)₂(H₂O)]⁻ + 3 H₂O.", "ωB97M-V": 34.8, "PBE0-D3(BJ)": 35.1, "r²SCAN-D4": 33.4, "LC-ωPBE-D3(BJ)": 36.6}, {"member": "Y", "note": "[Y(C₆H₄O₂)(H₂O)₇]⁺ + C₆H₄O₂²⁻ ⇌ [Y(C₆H₄O₂)₂(H₂O)₄]⁻ + 3 H₂O.", "ωB97M-V": 22.1, "PBE0-D3(BJ)": 22.8, "r²SCAN-D4": 21.5, "LC-ωPBE-D3(BJ)": 23.3}, {"member": "Ru", "note": "[Ru(C₆H₄O₂)(H₂O)₄]⁺ + C₆H₄O₂²⁻ ⇌ [Ru(C₆H₄O₂)₂(H₂O)₂]⁻ + 2 H₂O.", "ωB97M-V": 33.4, "PBE0-D3(BJ)": 32.8, "r²SCAN-D4": 33.1, "LC-ωPBE-D3(BJ)": 34.1}, {"member": "In", "note": "[In(C₆H₄O₂)(H₂O)₄]⁺ + C₆H₄O₂²⁻ ⇌ [In(C₆H₄O₂)₂(H₂O)₂]⁻ + 2 H₂O.", "ωB97M-V": 30.0, "PBE0-D3(BJ)": 29.7, "r²SCAN-D4": 29.5, "LC-ωPBE-D3(BJ)": 30.7}, {"member": "La", "note": "[La(C₆H₄O₂)(H₂O)₇]⁺ + C₆H₄O₂²⁻ ⇌ [La(C₆H₄O₂)₂(H₂O)₅]⁻ + 2 H₂O.", "ωB97M-V": 15.0, "PBE0-D3(BJ)": 15.5, "r²SCAN-D4": 15.4, "LC-ωPBE-D3(BJ)": 15.5}, {"member": "Ce", "note": "[Ce(C₆H₄O₂)(H₂O)₇]⁺ + C₆H₄O₂²⁻ ⇌ [Ce(C₆H₄O₂)₂(H₂O)₄]⁻ + 3 H₂O.", "ωB97M-V": 17.1, "PBE0-D3(BJ)": 18.3, "r²SCAN-D4": 17.6, "LC-ωPBE-D3(BJ)": 18.5}, {"member": "Bi", "note": "[Bi(C₆H₄O₂)(H₂O)₃]⁺ + C₆H₄O₂²⁻ ⇌ [Bi(C₆H₄O₂)₂]⁻ + 3 H₂O.", "ωB97M-V": 31.5, "PBE0-D3(BJ)": 31.5, "r²SCAN-D4": 31.2, "LC-ωPBE-D3(BJ)": 32.5}], "agreement": {"margin": 0.5, "all methods": {"on_each_member's_sign": {"agree": 11, "disagree": 0}, "on_each_pair's_order": {"agree": 47, "disagree": 2, "too_close_to_tell": 6}}, "PBE0-D3(BJ) against ωB97M-V": {"on_each_member's_sign": {"agree": 11, "disagree": 0}, "on_each_pair's_order": {"agree": 52, "disagree": 0, "too_close_to_tell": 3}, "mean_difference": 0.136, "mean_absolute_difference_as_percent_of_the_mean_size": 2.1, "mean_absolute_difference_in_changes_between_members_as_percent_of_their_mean_size": 10.7}, "r²SCAN-D4 against ωB97M-V": {"on_each_member's_sign": {"agree": 11, "disagree": 0}, "on_each_pair's_order": {"agree": 47, "disagree": 1, "too_close_to_tell": 7}, "mean_difference": -0.0273, "mean_absolute_difference_as_percent_of_the_mean_size": 3.3, "mean_absolute_difference_in_changes_between_members_as_percent_of_their_mean_size": 18.1}, "LC-ωPBE-D3(BJ) against ωB97M-V": {"on_each_member's_sign": {"agree": 11, "disagree": 0}, "on_each_pair's_order": {"agree": 52, "disagree": 0, "too_close_to_tell": 3}, "mean_difference": 0.727, "mean_absolute_difference_as_percent_of_the_mean_size": 3.2, "mean_absolute_difference_in_changes_between_members_as_percent_of_their_mean_size": 9.7}}}, {"quantity": "the product's shortest bond from the centre to that ligand, in Å", "methods_and_checks": ["B3LYP-D4 in C-PCM water, with no outer waters. Each species' form was chosen by ωB97M-V, allowing for outer waters, and so needn't be its lowest without them, or in another method."], "members": [{"member": "Al", "note": "In [Al(C₆H₄O₂)₂(H₂O)₂]⁻.", "B3LYP-D4": 1.859}, {"member": "Sc", "note": "In [Sc(C₆H₄O₂)₂(H₂O)₂]⁻.", "B3LYP-D4": 2.055}, {"member": "Cr", "note": "In [Cr(C₆H₄O₂)₂(H₂O)₂]⁻.", "B3LYP-D4": 1.938}, {"member": "Fe", "note": "In [Fe(C₆H₄O₂)₂(H₂O)₂]⁻.", "B3LYP-D4": 1.986}, {"member": "Ga", "note": "In [Ga(C₆H₄O₂)₂(H₂O)]⁻.", "B3LYP-D4": 1.91}, {"member": "Y", "note": "In [Y(C₆H₄O₂)₂(H₂O)₄]⁻.", "B3LYP-D4": 2.262}, {"member": "Ru", "note": "In [Ru(C₆H₄O₂)₂(H₂O)₂]⁻.", "B3LYP-D4": 1.989}, {"member": "In", "note": "In [In(C₆H₄O₂)₂(H₂O)₂]⁻.", "B3LYP-D4": 2.131}, {"member": "La", "note": "In [La(C₆H₄O₂)₂(H₂O)₅]⁻.", "B3LYP-D4": 2.497}, {"member": "Ce", "note": "In [Ce(C₆H₄O₂)₂(H₂O)₄]⁻.", "B3LYP-D4": 2.338}, {"member": "Bi", "note": "In [Bi(C₆H₄O₂)₂]⁻.", "B3LYP-D4": 2.199}]}]}